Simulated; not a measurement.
{"formula": "Ca2AsI", "space_group": "R-3m", "property": "band gap", "method": {"name": "HSE06, without phonons or spin–orbit coupling, but for the values that name the coupling", "program": "dft", "known_error": "In our tests on 150 semiconductors to which it gave 1 to 4 eV, HSE06 missed the measured gap by 0.3 eV on average, and was up to about 1 eV too narrow in ionic ones."}, "notes": ["The change that spin–orbit coupling makes to the gap is from HSE06 made self-consistent with it.", "In our tests on 16 gaps under 4 eV, HSE06 with the coupling was 0.2 eV narrower than measured on average, and it can be 1 eV narrower in an ionic crystal.", "Coordinates of k are in the reciprocal axes of the conventional cell."], "structure": {"cell": {"a": 4.361, "c": 22.166}, "sites": [["Ca", "6c", 0, 0, 0.2683], ["As", "3a", 0, 0, 0], ["I", "3b", 0, 0, 0.5]], "relaxed_in": "r²SCAN+rVV10", "starting_structure": "a measured one from the Crystallography Open Database"}, "values": {"band_gap_eV": 2.18, "gap_type": "indirect", "valence_top_at": "Γ", "conduction_bottom_at": "zone-boundary point k = (0, 0.5, 1)", "least_direct_gap_eV": 2.56, "least_direct_gap_at": "zone-boundary point k = (0, 0.5, 1)", "band_gap_with_spin_orbit_eV": 2.08, "least_direct_gap_with_spin_orbit_eV": 2.53}, "ground_state": {"method": "r²SCAN+rVV10", "program": "dft", "energy_above_hull_meV_per_atom": 0, "band_gap_eV": 1.78, "band_gap_with_spin_orbit_eV": 1.7, "magnetic_order": "none"}, "run_times": {"this_property": ["HSE06 single point with band energies (4 atoms, 81 k-points, bands at 4 k-points): 15 s on 16 vCPUs (AMD EPYC).", "HSE06 single point (4 atoms, 32 k-points): 6 s on 16 vCPUs (AMD EPYC).", "HSE06+SOC single point (4 atoms, 32 k-points): 36 s on 16 vCPUs (Intel Xeon).", "Together these used 15 vCPU-minutes."]}}